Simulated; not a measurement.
{"formula": "Na3HfV2Se6", "space_group": "C2/m", "property": "altermagnetism and spin splitting", "method": {"name": "r²SCAN", "program": "dft", "known_error": "Its classing of a given order agreed with a second analysis for all 137 antiferromagnets in our tests, so it is as sure as the calculated order and structure."}, "notes": ["These values belong to the calculated collinear order, which may well not be the real one, and another order would have others.", "The values leave out spin–orbit coupling.", "The remaining notes are on the crystal's structure and ground state.", "r²SCAN can choose the wrong magnetic order, or give one to a crystal that really has none."], "caution": "The crystal's structure or ground state is in some doubt; see the notes after the results.", "structure": {"cell": {"a": 6.545, "b": 11.495, "c": 7.257, "beta": 107.71}, "sites": [["Na", "2a", 0, 0, 0], ["Na", "4g", 0, 0.3361, 0], ["Hf", "2d", 0, 0.5, 0.5], ["V", "4h", 0, 0.1721, 0.5], ["Se", "4i", 0.2311, 0, 0.7106], ["Se", "8j", 0.2422, 0.3323, 0.7167]], "relaxed_in": "r²SCAN", "starting_structure": "a calculated one from the Alexandria database"}, "values": {"is_altermagnet": false, "largest_spin_moment_within_a_sphere_μB": 2.15}, "ground_state": {"method": "r²SCAN", "program": "dft", "energy_above_hull_meV_per_atom": 0, "magnetic_order": "antiferromagnetic", "kind_of_order_is_decided_in_this_method": false}, "notes_on_the_results": {"notes": ["In the calculated order, spins are opposed in half of the V–V pairs at 3.73 Å and in none at 3.96 Å. The real crystal's pattern can be another.", "It isn't an altermagnet, since a translation takes one spin's atoms to the other's, which makes the two spins' bands the same at every k-point. None of the orders that were searched is one.", "The remaining notes are on the crystal's structure and ground state.", "In its magnetic order, a distortion strains the crystal by up to 0.9% and shifts atoms by up to 0.10 Å, which is averaged out in the structure that is given.", "Without a U, the gap in r²SCAN of a compound with moments on an open d shell can be several times too narrow."]}}